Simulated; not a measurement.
{"series": "O replaced by 2 F, on bare Cu₂O(111)", "what_changes": "the coverage", "about": "These values are gathered from the members' own records, and the series may have further members that aren't given here. A pair of members is compared in the methods that have both. The methods disagree on it if two put it in opposite orders, each by more than any stated margin, and it's otherwise too close to tell if one is within that margin. Signs are counted likewise. A percentage is null where the mean size is within the margin. Agreement between methods doesn't show that they're right.", "quantities": [{"quantity": "the mean energy of O(surface) + 2 HF(g) → 2 F(surface) + H₂O(g), in eV", "methods_and_checks": ["r²SCAN+rVV10, on the lowest structures that a search on learned potentials and DFT's relaxations found. A mean or a change counts from the starting surface. RPBE, rev-vdW-DF2 and HSE06 are single points on the r²SCAN+rVV10 structures and lattice, and of those only rev-vdW-DF2 has dispersion. The cell keeps the untreated lattice, so a modified layer can be strained. Energies have no zero-point, thermal or spin–orbit terms, and none is a barrier. These values haven't been checked against measurements."], "members": [{"member": "0.8 per nm², or 1/4 for each (1×1) cell of the unreconstructed face", "note": "Back bonds broken in the cell, besides those of the atoms that were exchanged: 13. Added atoms that lie beneath a neighbour: 0. Atoms other than H, N, O, S and halogens that lie over 1.2 Å from the starting places that they best match: 6 Cu (up to 3.8 Å; 1 lifted by over 1.5 Å, and at most 2.0). New bonds among the surface's own atoms: 18 Cu–Cu and 3 Cu–O. Its own record lists a doubt.", "r²SCAN+rVV10": -1.26, "RPBE": -1.16, "rev-vdW-DF2": -1.08, "HSE06": -0.44}, {"member": "2.4 per nm², or 3/4 for each (1×1) cell of the unreconstructed face", "note": "Back bonds broken in the cell, besides those of the atoms that were exchanged: 7. Added atoms that lie beneath a neighbour: 0. Atoms other than H, N, O, S and halogens that lie over 1.2 Å from the starting places that they best match: 2 Cu (up to 1.9 Å). New bonds among the surface's own atoms: 14 Cu–Cu. Its own record lists a doubt.", "r²SCAN+rVV10": -0.98, "RPBE": -0.52, "rev-vdW-DF2": -0.68, "HSE06": -0.58}, {"member": "4.8 per nm², or 3/2 for each (1×1) cell of the unreconstructed face", "note": "Back bonds broken in the cell, besides those of the atoms that were exchanged: 8. Added atoms that lie beneath a neighbour: 0. Atoms other than H, N, O, S and halogens that lie over 1.2 Å from the starting places that they best match: 10 Cu (up to 1.7 Å). With so many moved, another matching of the atoms could give far fewer broken and new bonds. New bonds among the surface's own atoms: 18 Cu–Cu.", "r²SCAN+rVV10": -0.86, "RPBE": -0.29, "rev-vdW-DF2": -0.47, "HSE06": -0.51}, {"member": "7.3 per nm², or 9/4 for each (1×1) cell of the unreconstructed face", "note": "Back bonds broken in the cell, besides those of the atoms that were exchanged: 11. Added atoms that lie beneath a neighbour: 5. Atoms other than H, N, O, S and halogens that lie over 1.2 Å from the starting places that they best match: 3 Cu (up to 1.3 Å). New bonds among the surface's own atoms: 17 Cu–Cu. Its own record lists a doubt.", "r²SCAN+rVV10": -0.82, "RPBE": -0.18, "rev-vdW-DF2": -0.35, "HSE06": -0.49}, {"member": "9.7 per nm², or 3 for each (1×1) cell of the unreconstructed face", "note": "Back bonds broken in the cell, besides those of the atoms that were exchanged: 21. Added atoms that lie beneath a neighbour: 14. Atoms other than H, N, O, S and halogens that lie over 1.2 Å from the starting places that they best match: 17 Cu (up to 2.2 Å). With so many moved, another matching of the atoms could give far fewer broken and new bonds. New bonds among the surface's own atoms: 23 Cu–Cu and 1 Cu–O. Its own record lists a doubt.", "r²SCAN+rVV10": -0.59, "RPBE": -0.07, "rev-vdW-DF2": -0.24, "HSE06": -0.31}], "agreement": {"margin": 0.03, "all methods": {"on_each_member's_sign": {"agree": 5, "disagree": 0}, "on_each_pair's_order": {"agree": 6, "disagree": 3, "too_close_to_tell": 1}}, "RPBE against r²SCAN+rVV10": {"on_each_member's_sign": {"agree": 5, "disagree": 0}, "on_each_pair's_order": {"agree": 10, "disagree": 0}, "mean_difference": 0.458, "mean_absolute_difference_as_percent_of_the_mean_size": 50.8, "mean_absolute_difference_in_changes_between_members_as_percent_of_their_mean_size": 79.3}, "rev-vdW-DF2 against r²SCAN+rVV10": {"on_each_member's_sign": {"agree": 5, "disagree": 0}, "on_each_pair's_order": {"agree": 10, "disagree": 0}, "mean_difference": 0.338, "mean_absolute_difference_as_percent_of_the_mean_size": 37.5, "mean_absolute_difference_in_changes_between_members_as_percent_of_their_mean_size": 44.7}, "HSE06 against r²SCAN+rVV10": {"on_each_member's_sign": {"agree": 5, "disagree": 0}, "on_each_pair's_order": {"agree": 6, "disagree": 3, "too_close_to_tell": 1}, "mean_difference": 0.436, "mean_absolute_difference_as_percent_of_the_mean_size": 48.3, "mean_absolute_difference_in_changes_between_members_as_percent_of_their_mean_size": 76.7}}}, {"quantity": "the rise of the vacuum level over the slab's inside, in eV", "methods_and_checks": ["r²SCAN+rVV10, on the lowest structures that a search on learned potentials and DFT's relaxations found. A mean or a change counts from the starting surface. RPBE, rev-vdW-DF2 and HSE06 are single points on the r²SCAN+rVV10 structures and lattice, and of those only rev-vdW-DF2 has dispersion. The cell keeps the untreated lattice, so a modified layer can be strained. Energies have no zero-point, thermal or spin–orbit terms, and none is a barrier. These values haven't been checked against measurements. A rebuilt layer's shift of levels depends on the structure that its search ended in, which all the methods share. In 76 such layers a second search moved it by a mean 22% (0.24 eV) in r²SCAN+rVV10, and by up to 2 eV, with a change of sign. It moved 78 plain overlayers' shifts by a mean 4%, and seven of those by 0.05 to 0.5 eV."], "members": [{"member": "0.8 per nm², or 1/4 for each (1×1) cell of the unreconstructed face", "note": "Its own record lists a doubt.", "r²SCAN+rVV10": 0.24, "RPBE": 0.3, "rev-vdW-DF2": 0.3, "HSE06": 0.27}, {"member": "2.4 per nm², or 3/4 for each (1×1) cell of the unreconstructed face", "note": "Its own record lists a doubt.", "r²SCAN+rVV10": 1.08, "RPBE": 1.11, "rev-vdW-DF2": 1.11, "HSE06": 0.97}, {"member": "4.8 per nm², or 3/2 for each (1×1) cell of the unreconstructed face", "r²SCAN+rVV10": 1.14, "RPBE": 1.25, "rev-vdW-DF2": 1.25, "HSE06": 0.96}, {"member": "7.3 per nm², or 9/4 for each (1×1) cell of the unreconstructed face", "note": "Its own record lists a doubt.", "r²SCAN+rVV10": 0.81, "RPBE": 1.03, "rev-vdW-DF2": 1.06, "HSE06": 0.46}, {"member": "9.7 per nm², or 3 for each (1×1) cell of the unreconstructed face", "note": "Its own record lists a doubt.", "r²SCAN+rVV10": 0.55, "RPBE": 0.71, "rev-vdW-DF2": 0.73, "HSE06": 0.05}], "agreement": {"margin": 0.03, "all methods": {"on_each_member's_sign": {"agree": 5, "disagree": 0}, "on_each_pair's_order": {"agree": 8, "disagree": 1, "too_close_to_tell": 1}}, "RPBE against r²SCAN+rVV10": {"on_each_member's_sign": {"agree": 5, "disagree": 0}, "on_each_pair's_order": {"agree": 10, "disagree": 0}, "mean_difference": 0.116, "mean_absolute_difference_as_percent_of_the_mean_size": 15.2, "mean_absolute_difference_in_changes_between_members_as_percent_of_their_mean_size": 20.6}, "rev-vdW-DF2 against r²SCAN+rVV10": {"on_each_member's_sign": {"agree": 5, "disagree": 0}, "on_each_pair's_order": {"agree": 10, "disagree": 0}, "mean_difference": 0.126, "mean_absolute_difference_as_percent_of_the_mean_size": 16.5, "mean_absolute_difference_in_changes_between_members_as_percent_of_their_mean_size": 24.0}, "HSE06 against r²SCAN+rVV10": {"on_each_member's_sign": {"agree": 5, "disagree": 0}, "on_each_pair's_order": {"agree": 8, "disagree": 1, "too_close_to_tell": 1}, "mean_difference": -0.222, "mean_absolute_difference_as_percent_of_the_mean_size": 30.6, "mean_absolute_difference_in_changes_between_members_as_percent_of_their_mean_size": 55.8}}}, {"quantity": "the energy to take off CuF(g), in eV", "methods_and_checks": ["r²SCAN+rVV10. Each value is one local removal from the lowest structure that a search found, with ligands from within 5 Å. What stays behind was only relaxed, so a value is an upper bound, and can jump by several eV between members with the atom that was within reach and how well its hole heals. All the methods share those structures, so their agreement doesn't make such a jump a trend in etching. None has been checked against a measurement. RPBE, rev-vdW-DF2 and HSE06 are single points on the r²SCAN+rVV10 structures and lattice, and of those only rev-vdW-DF2 has dispersion. The cell keeps the untreated lattice, so a modified layer can be strained. Energies have no zero-point, thermal or spin–orbit terms, and none is a barrier."], "members": [{"member": "0.8 per nm², or 1/4 for each (1×1) cell of the unreconstructed face", "note": "Bonds cut: 1 Cu–O, 4 Cu–Cu and 1 Cu–F. It had 1 of its 1 ligand already. With the rest in its lowest known form it would be 3.46 eV in r²SCAN+rVV10, by a run with a doubt. Its own record lists a doubt.", "r²SCAN+rVV10": 3.7, "RPBE": 2.13, "rev-vdW-DF2": 3.0, "HSE06": 2.93}, {"member": "2.4 per nm², or 3/4 for each (1×1) cell of the unreconstructed face", "note": "Bonds cut: 1 Cu–O, 2 Cu–Cu and 1 Cu–F. It had 1 of its 1 ligand already. Its own record lists a doubt.", "r²SCAN+rVV10": 3.43, "RPBE": 1.83, "rev-vdW-DF2": 2.75, "HSE06": 2.5}, {"member": "4.8 per nm², or 3/2 for each (1×1) cell of the unreconstructed face", "note": "Bonds cut: 1 Cu–Cu, 1 Cu–O and 2 Cu–F. It had 1 of its 1 ligand already. Its own record lists a doubt.", "r²SCAN+rVV10": 4.05, "RPBE": 2.3, "rev-vdW-DF2": 3.27, "HSE06": 3.05}, {"member": "7.3 per nm², or 9/4 for each (1×1) cell of the unreconstructed face", "note": "Bonds cut: 4 Cu–F. It had 1 of its 1 ligand already. Its own record lists a doubt.", "r²SCAN+rVV10": 3.65, "RPBE": 2.2, "rev-vdW-DF2": 2.94, "HSE06": 2.67}, {"member": "9.7 per nm², or 3 for each (1×1) cell of the unreconstructed face", "note": "Bonds cut: 4 Cu–Cu and 3 Cu–F. It had 1 of its 1 ligand already. Its own record lists a doubt.", "r²SCAN+rVV10": 3.59, "RPBE": 2.16, "rev-vdW-DF2": 2.99, "HSE06": 2.12}], "agreement": {"margin": 0.03, "all methods": {"on_each_member's_sign": {"agree": 5, "disagree": 0}, "on_each_pair's_order": {"agree": 6, "disagree": 3, "too_close_to_tell": 1}}, "RPBE against r²SCAN+rVV10": {"on_each_member's_sign": {"agree": 5, "disagree": 0}, "on_each_pair's_order": {"agree": 8, "disagree": 1, "too_close_to_tell": 1}, "mean_difference": -1.56, "mean_absolute_difference_as_percent_of_the_mean_size": 42.3, "mean_absolute_difference_in_changes_between_members_as_percent_of_their_mean_size": 58.5}, "rev-vdW-DF2 against r²SCAN+rVV10": {"on_each_member's_sign": {"agree": 5, "disagree": 0}, "on_each_pair's_order": {"agree": 8, "disagree": 1, "too_close_to_tell": 1}, "mean_difference": -0.694, "mean_absolute_difference_as_percent_of_the_mean_size": 18.8, "mean_absolute_difference_in_changes_between_members_as_percent_of_their_mean_size": 28.9}, "HSE06 against r²SCAN+rVV10": {"on_each_member's_sign": {"agree": 5, "disagree": 0}, "on_each_pair's_order": {"agree": 9, "disagree": 1}, "mean_difference": -1.03, "mean_absolute_difference_as_percent_of_the_mean_size": 28.0, "mean_absolute_difference_in_changes_between_members_as_percent_of_their_mean_size": 108.9}}}]}